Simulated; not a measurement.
{"formula": "Zr8O2N", "space_group": "P-3m1", "property": "optical response and colour of a metal", "method": {"name": "r²SCAN", "program": "dft", "known_error": "In our tests on 21 metals, its reflectance near 633 nm missed the measured one by 4 percentage points in the median, but by 19 to 28 in copper, TiN and AuAl₂, and in an earlier test by 38 in VN."}, "notes": ["The spectrum is that of independent particles, without local fields or spin–orbit coupling. The free electrons' damping isn't calculated, but taken as 0.1 eV. The transitions between bands are smeared by 0.1 eV, and their lifetimes, which would smooth peaks and dips, are left out.", "A reflectance is a flat surface's at normal incidence, and the colour is that of its mirror reflection in daylight. They and ε are means over polarisations. The film is free-standing and has that mean ε, and the sunlight is AM1.5G. The sphere is far smaller than the wavelength, and a value for a range is a mean over photon energy.", "The lowest plasmon is taken as the first energy at which ε₁ rises through zero with an ε₂ under 2, or under 5 if that zero is sharp. The strongest peak of energy loss can lie far higher. Over 8 eV ε₁ often grazes zero, so the plasmon can be many eV wide, and another zero could have counted. Its energy hasn't been tested against measurement."], "structure": {"cell": {"a": 6.806, "c": 5.089}, "sites": [["Zr", "2d", "1/3", "2/3", 0.2343], ["Zr", "6i", 0.1569, 0.8431, 0.7502], ["O", "2d", "1/3", "2/3", 0.7757], ["N", "1a", 0, 0, 0]], "relaxed_in": "r²SCAN", "starting_structure": "a calculated one from the Alexandria database"}, "values": {"unscreened_plasma_energy_of_free_electrons_eV": 3.16, "least_unscreened_plasma_energy_over_polarisations_eV": 2.1, "polarisation_of_plasmon_and_onset": "across c", "lowest_plasmon_eV": 15.72, "interband_onset_eV": null, "reflectance_percent": {"450 nm": 51, "550 nm": 55, "633 nm": 54, "650 nm": 54}, "permittivity_at_633_nm": {"ε1": 0.69, "ε2": 21}, "interband_ε2": {"0.5 eV": 37, "0.75 eV": 35, "1 eV": 33, "1.25 eV": 25, "1.5 eV": 22, "2 eV": 21, "3 eV": 11, "5 eV": 7.6}, "colour_CIELAB": {"L*": 79, "a*": -3, "b*": 3, "C*": 4}, "sunlight_absorbed_by_an_opaque_piece_percent": 44, "daylight_through_a_10_nm_film_percent": 23, "width_of_hyperbolic_range_eV": 0.0, "absorption_of_a_small_sphere_in_water_um2_per_um3": {"400 to 700 nm": 17, "700 to 1350 nm": 5.5}, "mean_interband_ε2_from_800_to_2500_nm": 30}, "ground_state": {"method": "r²SCAN", "program": "dft", "energy_above_hull_meV_per_atom": 94, "magnetic_order": "none"}, "notes_on_the_results": {"notes": ["The free electrons' plasma energy is 3.16 eV (3.6 across c and 2.1 along c). The plasmon is given for light polarised across c, where the crystal conducts best. That polarisation's ε₁ first rises through zero at 1.46 eV, but with an ε₂ of 22 that is too damped to count as a plasmon. The lowest zero that is sharp, or has little loss, is the plasmon at 15.72 eV.", "Up to 8 eV, the mean ε₂ of the transitions between bands has a local peak of 7.9 at 5.2 eV. For light polarised across c, the ε₂ of the transitions between bands is already over 1 at 0.3 eV, the lowest energy that is looked at, so no onset is given. A clear window, in which it stays under 1 just above the plasmon, is looked for only where the plasmon lies under 5 eV.", "Between 0.5 and 5 eV, a small sphere of it in water absorbs with its most prominent peak at 4.28 eV, where its cross-section for each volume is 62 μm² per μm³ and ε is −0.85 + 5.3i for the polarisation that absorbs most. The sphere's plasmon needs ε₁ near −3.5 and a small ε₂.", "From 2.74 eV to 3.79 eV, ε₁ is negative for one polarisation and positive for another, and that is the widest of several such stretches. But to count as hyperbolic it has to be larger in size than ε₂ in both, and no such range is 0.05 eV wide. Within that stretch it comes nearest at 3.32 eV, where ε is −1.9 + 8.6i across c and 2.1 + 12i along c."]}, "run_times": {"this_property": ["r²SCAN single point with independent-particle optics (11 atoms, 432 k-points, 100 empty bands): 34 min on 4 vCPUs (AMD EPYC)."]}}